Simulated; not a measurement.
{"material": "amorphous SiO₂/largely crystalline HfO₂ with an oxide layer of 75% Ce and 25% Al", "family": "dipole layers between amorphous silica and largely crystalline hafnia", "design": {"dopant": "Al", "codopant": "Ce", "share": 75}, "added_cations_1e14_per_cm2": {"Al": 1.81, "Ce": 5.44}, "method": "Learned potentials made this structure. NEP89 quenched the two films, and PET-MAD relaxed them, and then, with every mass set to 25 u, melted the middle of the stack at 5000 K, held it at 3200 K for 4.5 ps, cooled it to 1400 K in 9 ps and then to 100 K, and relaxed it. r²SCAN at 500 eV (PAW, Γ point, dipole correction) then relaxed it for up to 12 steps, towards 0.12 eV/Å. Atoms tagged 0 stayed where the potentials put them, and those tagged 2 moved as one body. The undoped stacks' and crystalline oxides' values were calculated beforehand in the DFT code, with the same PAW files. A threshold shift is the vacuum step of a blank, which is the same stack with a layer of HfO₂, less this stack's.", "check_against_measurements": "This method missed its check: for six elements, differences between mean shifts were 0.32 V off, where 0.25 was allowed and predicting no change gives 0.44. That supports a large change's direction, and not its size. The other quantities are unchecked. Measured with Al alone, in other stacks: +40 mV for each 10¹⁴/cm² (Suarez-Segovia et al., IEEE Electron Device Letters), and +0.12 V for 0.56 nm of its oxide (Zheng et al., IEEE Transactions on Electron Devices, 2022). No measured shift was compared for Ce.", "limits": "There is no silicon channel, gate metal or fixed charge, and the layer was put at the interface by hand. The potentials have no explicit long-range electrostatics. PET-MAD's energies favour large dipoles more than r²SCAN's do, so it probably exaggerates differences between layers. The slab's free faces can set its gap. The melt's height is fixed by an assumed volume for each oxide, which the added thickness mostly repeats.", "note": "This is one small glass. Its step scatters from glass to glass by 0.6 to 1.2 V, depending on the layer, so only the mean of many is a prediction. A state's shares are as the DFT code divides it among the atoms, and another division would give other shares.", "zero_of_the_shifts": "The blank only adds HfO₂ to HfO₂, which should shift nothing, yet its vacuum step lies 0.26 ± 0.05 V from that of the stack with no layer, for an unknown cause. So the zero of these shifts is unsure by about that much, and those from the blank were mostly more negative than the measured ones.", "threshold_shift_of_all_cells_V": {"mean": -0.369, "standard_error": 0.062, "cells": 121, "mean_from_the_stack_with_no_layer": -0.102}, "r2SCAN": {"vacuum_step_hafnia_less_silica_eV": -0.624, "slab_gap_eV": 1.002, "highest_filled_state_shares": {"O": 0.94, "Si": 0.0, "Hf": 0.05, "Ce": 0.01, "Al": 0.0}, "lowest_empty_state_shares": {"O": 0.04, "Si": 0.0, "Hf": 0.0, "Ce": 0.96, "Al": 0.0}, "threshold_shift_V": -0.172, "largest_force_left_eV_per_angstrom": 0.093, "dopants": {"Al": {"effective_coordination_number": 4.43, "oxygen_bond_angstrom": 1.786, "share_of_its_oxygens_on_Si": 0.56, "share_of_its_oxygens_on_Hf": 0.33}, "Ce": {"effective_coordination_number": 4.85, "oxygen_bond_angstrom": 2.199, "share_of_its_oxygens_on_Si": 0.31, "share_of_its_oxygens_on_Hf": 0.69}}, "Si_O_Si_bridges": 40, "oxygens_on_one_Si": 16, "O_O_bonds": 0}, "structure_from_the_learned_potentials": {"cell_angstrom": [10.5, 10.5, 29.0], "elements": "O Si O O Si O O O Si O O O Si Si O O Si O O Si Si Si O O O O O O O Si Si O O Si O Si Si O Si O O O O O O O Si O O Si O Si O Si O Si O O O Si O O O Si O O Si Si O O O O O O Hf O O Hf O Hf O Hf O O Hf O O O O O O Hf O O Hf Hf O O Hf O Hf O O O O O O Hf Hf Hf O Hf O Hf Hf O Hf O O O O Hf O O O Hf Hf O O Hf O O O Hf O O Hf O O O Hf O O O Ce O O O Ce O O O Ce O O O Ce O Al Al Ce O O Ce O O O", "tags": "11101001111001111000000001101101110011010000100011111010011010010000101122212222121121212211212111112211211111222112112211221221122212111222122111111111111111111111111", "positions_angstrom": [[8.402, 8.095, 17.902], [7.182, 2.159, 14.961], [5.887, 6.037, 9.008], [5.727, 4.44, 7.133], [5.128, 0.678, 13.307], [9.86, 3.636, 5.733], [4.069, 10.345, 7.472], [2.206, 6.536, 14.585], [1.992, 1.057, 10.747], [6.995, 3.918, 9.549], [6.016, 3.272, 15.008], [3.89, 1.062, 5.13], [5.192, 7.603, 5.918], [6.107, 1.114, 10.654], [0.269, 4.839, 12.594], [3.216, 5.943, 9.184], [1.609, 6.249, 9.113], [2.062, 2.992, 5.482], [9.553, 6.292, 5.891], [6.739, 4.906, 8.291], [4.602, 10.347, 5.927], [10.162, 10.208, 6.359], [0.714, 2.523, 7.67], [4.682, 3.587, 5.045], [3.867, 2.398, 7.388], [3.526, 9.22, 16.62], [1.928, 2.108, 11.968], [0.279, 1.008, 5.562], [8.877, 2.252, 8.83], [6.586, 8.907, 9.461], [3.622, 2.554, 5.768], [5.076, 8.276, 9.423], [9.094, 8.389, 13.738], [5.124, 9.067, 16.973], [6.201, 0.14, 6.094], [4.479, 6.776, 8.761], [9.155, 7.708, 9.858], [2.048, 10.054, 11.239], [4.22, 1.172, 8.414], [3.121, 1.254, 9.588], [7.399, 4.626, 5.157], [4.439, 8.884, 5.22], [8.222, 4.952, 7.604], [5.248, 6.187, 5.123], [5.645, 1.392, 9.133], [1.017, 6.368, 7.599], [5.783, 4.693, 5.541], [9.318, 7.638, 8.227], [9.335, 3.71, 10.954], [10.308, 5.051, 11.072], [7.565, 7.832, 10.144], [2.886, 2.103, 15.113], [7.176, 2.748, 19.966], [8.778, 4.847, 6.058], [5.022, 1.352, 11.809], [7.301, 9.563, 6.597], [8.658, 9.953, 5.818], [0.519, 1.369, 10.084], [9.792, 8.971, 10.691], [10.303, 7.266, 6.983], [7.477, 1.894, 11.036], [10.142, 0.188, 7.913], [4.367, 7.405, 7.288], [8.188, 2.992, 10.072], [7.586, 9.566, 8.2], [0.325, 8.695, 6.329], [10.347, 1.604, 8.681], [0.586, 2.57, 6.054], [0.982, 4.998, 9.945], [6.732, 8.081, 6.194], [6.587, 10.054, 10.65], [1.046, 7.727, 12.505], [8.86, 9.384, 21.94], [5.361, 6.661, 22.14], [1.862, 8.135, 23.525], [9.119, 5.573, 18.208], [3.603, 1.739, 23.949], [0.108, 0.299, 22.419], [5.354, 4.132, 21.943], [0.108, 5.548, 22.426], [0.263, 2.755, 19.393], [5.363, 8.134, 23.53], [7.334, 5.343, 20.18], [10.378, 8.077, 19.52], [7.109, 0.297, 22.426], [1.427, 10.452, 17.884], [7.107, 1.737, 23.954], [0.149, 5.105, 20.373], [0.111, 9.43, 23.892], [1.859, 6.66, 22.137], [0.262, 3.478, 16.396], [8.977, 4.074, 19.768], [1.858, 1.411, 22.133], [5.588, 2.782, 17.966], [8.855, 2.884, 23.53], [10.279, 7.345, 17.614], [3.691, 10.462, 20.312], [3.663, 7.959, 19.871], [5.324, 9.224, 19.876], [1.38, 7.687, 9.724], [1.855, 2.883, 23.526], [7.114, 9.43, 23.902], [9.757, 0.797, 12.974], [7.339, 1.301, 16.3], [3.61, 6.991, 23.949], [1.765, 1.057, 15.657], [3.513, 5.344, 20.314], [5.33, 3.701, 19.862], [5.3, 4.232, 16.59], [0.492, 7.693, 14.354], [0.107, 1.736, 23.95], [3.609, 5.548, 22.424], [8.86, 6.661, 22.138], [1.937, 3.863, 19.902], [7.148, 6.568, 18.521], [8.858, 1.414, 22.137], [8.934, 4.455, 16.339], [10.214, 6.097, 15.794], [3.613, 9.433, 23.901], [0.112, 6.988, 23.954], [3.595, 2.772, 19.941], [8.765, 9.319, 19.749], [5.366, 9.382, 21.944], [5.359, 1.41, 22.14], [2.05, 3.249, 14.282], [8.862, 8.134, 23.527], [7.108, 5.546, 22.428], [8.839, 0.318, 18.339], [0.043, 10.492, 20.343], [3.608, 0.297, 22.423], [7.098, 4.179, 23.904], [1.865, 9.382, 21.94], [4.029, 1.303, 14.296], [5.355, 2.885, 23.529], [6.991, 0.093, 20.194], [7.036, 8.017, 20.01], [3.562, 6.43, 18.542], [8.849, 4.134, 21.946], [7.113, 6.987, 23.955], [1.855, 4.132, 21.943], [7.065, 1.403, 18.347], [0.101, 4.179, 23.9], [3.604, 4.182, 23.901], [8.596, 3.055, 17.864], [1.829, 9.285, 19.705], [5.629, 10.255, 17.984], [1.817, 7.302, 17.94], [2.067, 9.13, 14.525], [8.419, 9.824, 12.592], [4.946, 9.589, 13.151], [6.709, 1.028, 13.779], [7.092, 5.341, 16.601], [10.48, 1.569, 17.651], [3.51, 3.118, 16.215], [4.006, 5.84, 16.387], [5.351, 5.261, 18.53], [1.967, 4.921, 15.974], [0.299, 8.746, 16.188], [1.055, 8.678, 11.095], [1.832, 9.82, 16.22], [3.888, 8.124, 14.417], [5.332, 7.786, 18.021], [2.271, 4.757, 18.143], [0.247, 2.704, 13.151], [9.443, 6.333, 10.656], [5.707, 8.644, 15.549], [8.572, 3.055, 14.725]]}, "structure_after_r2SCAN": {"cell_angstrom": [10.5, 10.5, 29.0], "elements": "O Si O O Si O O O Si O O O Si Si O O Si O O Si Si Si O O O O O O O Si Si O O Si O Si Si O Si O O O O O O O Si O O Si O Si O Si O Si O O O Si O O O Si O O Si Si O O O O O O Hf O O Hf O Hf O Hf O O Hf O O O O O O Hf O O Hf Hf O O Hf O Hf O O O O O O Hf Hf Hf O Hf O Hf Hf O Hf O O O O Hf O O O Hf Hf O O Hf O O O Hf O O Hf O O O Hf O O O Ce O O O Ce O O O Ce O O O Ce O Al Al Ce O O Ce O O O", "tags": "11101001111001111000000001101101110011010000100011111010011010010000101122212222121121212211212111112211211111222112112211221221122212111222122111111111111111111111111", "positions_angstrom": [[8.935, 8.147, 18.01], [7.577, 2.258, 15.028], [5.87, 6.018, 9.01], [5.727, 4.44, 7.133], [5.5, 0.711, 13.397], [9.86, 3.636, 5.733], [4.069, 10.345, 7.472], [2.642, 6.59, 14.598], [1.995, 1.042, 10.734], [6.99, 3.907, 9.541], [6.442, 3.4, 15.066], [3.89, 1.062, 5.13], [5.192, 7.603, 5.918], [6.19, 1.043, 10.656], [0.387, 4.761, 12.556], [3.21, 5.952, 9.185], [1.6, 6.224, 9.111], [2.062, 2.992, 5.482], [9.553, 6.292, 5.891], [6.739, 4.906, 8.291], [4.602, 10.347, 5.927], [10.162, 10.208, 6.359], [0.714, 2.523, 7.67], [4.682, 3.587, 5.045], [3.867, 2.398, 7.388], [4.087, 9.266, 16.673], [2.027, 2.062, 11.987], [0.279, 1.008, 5.562], [8.888, 2.274, 8.795], [6.615, 8.872, 9.465], [3.622, 2.554, 5.768], [5.087, 8.262, 9.438], [9.432, 8.55, 14.095], [5.686, 9.124, 17.066], [6.201, 0.14, 6.094], [4.479, 6.776, 8.761], [9.165, 7.678, 9.872], [2.023, 10.03, 11.193], [4.22, 1.172, 8.414], [3.122, 1.248, 9.586], [7.399, 4.626, 5.157], [4.439, 8.884, 5.22], [8.222, 4.952, 7.604], [5.248, 6.187, 5.123], [5.64, 1.343, 9.165], [1.017, 6.368, 7.599], [5.783, 4.693, 5.541], [9.318, 7.638, 8.227], [9.315, 3.726, 10.942], [10.334, 5.002, 11.062], [7.566, 7.737, 10.08], [3.306, 2.15, 15.209], [7.684, 2.83, 20.074], [8.778, 4.847, 6.058], [5.207, 1.31, 11.901], [7.301, 9.563, 6.597], [8.658, 9.953, 5.818], [0.527, 1.408, 10.093], [9.763, 8.935, 10.756], [10.303, 7.266, 6.983], [7.548, 1.853, 10.991], [10.142, 0.188, 7.913], [4.367, 7.405, 7.288], [8.2, 2.992, 10.051], [7.586, 9.566, 8.2], [0.325, 8.695, 6.329], [10.347, 1.604, 8.681], [0.586, 2.57, 6.054], [0.971, 4.948, 9.898], [6.732, 8.081, 6.194], [6.66, 9.992, 10.662], [1.058, 7.819, 12.614], [9.389, 9.476, 22.06], [5.89, 6.753, 22.259], [2.39, 8.227, 23.645], [9.641, 5.614, 18.319], [4.132, 1.831, 24.068], [0.636, 0.39, 22.538], [5.883, 4.223, 22.062], [0.636, 5.639, 22.546], [0.797, 2.856, 19.53], [5.892, 8.226, 23.649], [7.849, 5.421, 20.288], [10.879, 8.152, 19.662], [7.638, 0.389, 22.546], [2.038, 10.525, 18.013], [7.635, 1.828, 24.074], [0.661, 5.21, 20.481], [0.64, 9.522, 24.012], [2.388, 6.752, 22.257], [0.743, 3.502, 16.46], [9.496, 4.146, 19.91], [2.386, 1.503, 22.253], [6.091, 2.871, 18.073], [9.384, 2.975, 23.65], [10.804, 7.391, 17.789], [4.231, 10.541, 20.419], [4.233, 8.038, 19.974], [5.85, 9.322, 20.002], [1.336, 7.628, 9.784], [2.384, 2.974, 23.646], [7.643, 9.522, 24.022], [9.945, 0.826, 13.062], [7.725, 1.399, 16.363], [4.139, 7.083, 24.068], [2.212, 1.085, 15.766], [4.019, 5.447, 20.415], [5.841, 3.794, 19.984], [5.782, 4.309, 16.703], [0.936, 7.778, 14.524], [0.636, 1.828, 24.07], [4.137, 5.639, 22.544], [9.388, 6.753, 22.258], [2.462, 3.997, 20.024], [7.658, 6.645, 18.644], [9.386, 1.506, 22.256], [9.436, 4.49, 16.496], [10.733, 6.152, 15.928], [4.142, 9.525, 24.02], [0.641, 7.08, 24.073], [4.098, 2.881, 20.028], [9.278, 9.407, 19.864], [5.895, 9.473, 22.064], [5.888, 1.502, 22.26], [2.464, 3.256, 14.339], [9.39, 8.226, 23.646], [7.637, 5.638, 22.547], [9.338, 0.37, 18.388], [0.545, 10.601, 20.413], [4.137, 0.389, 22.543], [7.627, 4.271, 24.023], [2.394, 9.474, 22.059], [4.451, 1.325, 14.432], [5.884, 2.977, 23.648], [7.528, 0.183, 20.297], [7.556, 8.096, 20.114], [4.077, 6.53, 18.642], [9.378, 4.225, 22.065], [7.641, 7.079, 24.074], [2.384, 4.224, 22.063], [7.58, 1.497, 18.439], [0.629, 4.271, 24.019], [4.132, 4.274, 24.02], [9.121, 3.08, 17.99], [2.366, 9.339, 19.85], [6.181, 10.31, 18.068], [2.354, 7.468, 18.1], [2.573, 9.14, 14.631], [8.658, 9.802, 12.848], [5.436, 9.606, 13.313], [7.072, 1.154, 13.824], [7.594, 5.357, 16.721], [11.045, 1.585, 17.861], [3.961, 3.168, 16.3], [4.484, 5.923, 16.44], [5.847, 5.344, 18.632], [2.437, 4.942, 16.038], [0.826, 8.825, 16.367], [1.034, 8.651, 11.129], [2.367, 9.861, 16.345], [4.4, 8.09, 14.598], [5.864, 7.838, 18.093], [2.732, 4.887, 18.226], [0.535, 2.725, 13.32], [9.489, 6.326, 10.712], [6.263, 8.667, 15.646], [8.999, 3.117, 14.818]]}, "run_times": ["melt and quench of 2 cells with the learned potential PET-MAD, 64 runs (167 atoms): 2,063 to 5,557 s each on 4 vCPUs (AMD EPYC, Intel Xeon).", "r²SCAN relaxation, 128 runs (167 atoms): 404 to 10,695 s each on 16 vCPUs (AMD EPYC, Intel Xeon).", "HSE06 single point, 3 runs (167 atoms): 471 to 1,102 s each on 16 vCPUs (AMD EPYC, Intel Xeon)."]}